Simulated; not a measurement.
{"title": "A matched pair for the selective deposition of Al₂O₃: AlEt₃, with aniline as the inhibitor, on Mo(110) and on SiO₂", "precursor": "AlEt₃ [triethylaluminium]", "inhibitor": "aniline", "co-reactant": "H₂O [water]", "series": ["Selective deposition: AlEt₃ [triethylaluminium], after aniline, on two surfaces. The first is each member in turn, and the second is amorphous SiO₂ with 4.1 OH per nm²", "Selective deposition: each precursor, after aniline, on two surfaces. The first is bare Mo(110), and the second is amorphous SiO₂ with 4.1 OH per nm²"], "method": "Plane-wave PAW DFT, on periodic slabs. Learned potentials quenched any glass and proposed the poses and paths, and r²SCAN+rVV10 refined the lowest, so it gives the structures, bond lengths and charges. The other functionals' energies are single points on those structures, with hybrids only where the slab has a gap. A lower pose or path may exist, and only a few sorts of first reaction were searched. On a layer those were up to three sorts at what is left of the surface, and one attack on the inhibitor.", "known_errors": "Such calculations failed our test of whether they predict a measured selectivity. A kinetic rule, which we fixed beforehand, turned their energies into a call of growth on one surface, on the other, or with no selectivity. It was right for 22 of 50 published cases (44%), where always saying “no selectivity” is right for 25. Of the 25 selective cases it got 6 and had 3 backwards, and it called 9 of the other 25 selective. Where all the functionals agreed it was right for 19 of 38. On 24 further cases it got 11, as does that same guess. This tests the slabs, the energies and that rule together, and says nothing of any one energy's accuracy. The simpler comparisons of rates that are given here weren't tested themselves, and neither they nor the methods' agreement should be read as a forecast of whether or where a film grows. Each surface is one small, ideal patch, which is taken to stay as it is. A rate is that of the most reactive site that was found, however scarce, so a face with few such sites can seem as reactive as one with many. Steps, grain boundaries, dirt, later reactions, the precursor's decomposition in the gas and the growth of nuclei are left out, so a ratio of first steps' rates isn't a film's selectivity. This method's transition states missed our check against measurements: r²SCAN+rVV10 put 18 of 19, mostly of small molecules on silicon and metals, lower against the gas than experiments do, and was off by 0.38 eV on average (76% of their mean size, or 3.7 decades in a rate at 250 °C), and rev-vdW-DF2 by 0.30 eV (59%). A second check judged r²SCAN+rVV10's mean errors by pass marks that we fixed beforehand. Its measurements are mostly of small molecules, and its desorptions mostly of weakly bound ones, near 200 K. The 55 free-energy barriers to desorption from metals were 22% off, mostly too high, which passes, but is no better than guessing one value for all (rev-vdW-DF2 was 30% off, mostly too low, and misses). Without Au and Ag r²SCAN+rVV10's error is 32%, which would miss. The 31 on bare oxides and graphite were 18% off, which passes (rev-vdW-DF2 was 29% off, and misses). The 20 prefactors of desorption were 1.5 decades off, mostly too high, which only just passes, but is no better than guessing one value for all. The 16 free-energy barriers to a first reaction on metals were 26% off, mostly too low, which misses (rev-vdW-DF2 was 26% off, mostly too low, and misses). The 14 free-energy barriers to a layer's decomposition on metals were 51% off, mostly too high, which misses, and is no better than guessing one value for all (rev-vdW-DF2 was 50% off, and misses). The worst was four times too high, in a perfect layer that left its fragments no free site, and 3 more layers gave no value. The 10 chances that a precursor reacts at a collision were 4.2 decades off, too high in 8, which misses, and is no better than guessing one value for all (rev-vdW-DF2 was 4.0 decades off, too high in 8, and misses). About half of those references are our estimates from the dose that saturates a face, whereas the calculation is for its best site. The 12 chances that H₂ or CH₄ reacts at a collision with a metal were 1.6 decades off, too high in 12, which passes (rev-vdW-DF2 was 1.0 decades off, too high in 10, and passes). The 43 full layers' densities were 27% off, which misses. On metals the outcome was right for 42 of 43 molecules that react on heating, and 18 of 27 that leave whole, which misses. Another 5 of its slowest cases hadn't ended. No rate was checked for a precursor of Mo, Ru or Hf, on a native oxide, or for any precursor on a layer. The SiO₂ slab isn't in its lowest form. The values here count from the slab as it was prepared, unless they say otherwise.", "definitions": "Energies are electronic ones, in eV, with no zero-point term. A binding energy, a top and a reaction energy count from the surface and the molecule apart, and are negative where they lie lower. A reaction's top is its highest saddle, or what stands in for one, and its products may lie higher still. Its barrier is that top above the whole molecule's bound state, as it's given. No barrier was searched between that state and the gas or a path's start, so the desorption barrier is taken as the binding's size. A reaction's values are those of the site where its path was followed, and its product may lie lower at another. A table of the fastest reaction's rates takes each method's own fastest at each temperature. But on a layer each reaction's way in from the gas was followed too, and gives the top where it's the harder step. A layer's loss counts from the intact layer, with any co-reactant apart. It's that of one of the better-held molecules, so a weaker one may go sooner, and the last ones later. A method that has no value for it is given r²SCAN+rVV10's in the fates. Those and the uptakes are a freshly dosed layer's, before any co-reactant. A star marks what is bound to the surface, and ·H a molecule or ligand that has taken up a hydrogen.", "rates": {"about": "Rates are by transition-state theory, from each named method's energies on r²SCAN+rVV10's structures, with a value for each temperature. The spread is the range of the methods' logarithms. rev-vdW-DF2 and optB88-vdW are close kin, so their agreement shows little. Gases are ideal, with their translation, rigid rotation, symmetry number and spin. Calculated vibrations are r²SCAN+rVV10's harmonic ones, of the whole molecule and of the surface's light atoms that it engages. A small imaginary one counts as real, and any under 50 cm⁻¹ is raised to that. Estimated vibrations come from a rule of ours, which turns a gas's rigid motions into soft vibrations and is fitted to calculated ones, so their prefactors are only typical ones. On 919 calculated states, most of them outside that fit, it misses the free energy's thermal part by 12% on average (about 13-fold in a rate at 280 °C), and by far more with bulky ligands, so it's shifted to match a like calculated state where there is one. For a bulky precursor that is bonded or reacting on an insulator's layer, that shift instead comes from fits of ours to how tightly its structure is held, made on about 4,000 calculated states. With each face left out in turn, they miss those states' thermal part by 5% on average (about threefold in a rate at 250 °C). They're less sure in the most crowded states, and at a top that is no saddle. On a conductor's layer the same fits are used, and are less sure, since they were made on insulators. They're corrected there by half of their mean miss on the clean face, for that precursor or else for others. Every site is taken to cover 0.2 nm², to match the calculated one, to ignore its neighbours and to trap each molecule that strikes it while it's empty. Desorption follows from that by detailed balance. “At once” marks a constant over kT/h, about 10¹³ s⁻¹, where this theory fails and no spread is given. A reaction's rate is how fast an unreacted site is converted for good, if that were its only reaction. A product can fall back until its by-product leaves, or until a further step uses it up, which is assumed to take a second. Only the time that a site spends unreacted is counted, so a rate can exceed that step's. A layer's group that leaves as a molecule counts as lost only once it's in the gas. An H atom that splits off an arriving molecule on a metal is assumed not to return. The rate includes the wait for a molecule, so it can't exceed the collisions, and methods that all reach that limit may still differ on the barrier. Tunnelling, other conformers and a weakly bound molecule's free gliding are left out, so the spread isn't the whole error. These are single steps on an ideal face, and not rates of growth.", "celsius": [150, 250, 350], "pressures_Pa": {"precursor": 10, "inhibitor": 100, "co-reactant": 100}}, "surfaces": {"Mo(110)": {"is": "bare Mo(110)", "work_function_eV": {"r²SCAN+rVV10": 4.74}}, "SiO₂": {"is": "amorphous SiO₂ with 4.1 OH per nm²", "note": "This is one patch of 1.5 nm² of one glass, whose sites differ from each other and from other patches'. It has strained small rings, and hollows about 5 Å deep.", "slab's_band_edges_from_the_vacuum_eV": {"r²SCAN+rVV10": {"highest_filled": -8.15, "lowest_empty": -1.93}, "HSE06-D3(BJ)": {"highest_filled": -9.09, "lowest_empty": -1.75}}}}, "precursor_on_the_clean_surfaces": {"Mo(110)": {"cell": "1.12 nm², 64 atoms before the gas, 3×3 k-points and 510 eV", "whole_molecule": {"held_by": "3 bonds between its Al and the face's Mo and 3 bonds between its C and the face's Mo", "shortest_distances_Å": {"its Al to the face's Mo": 2.69, "its C to the face's Mo": 2.57}, "its_most_stretched_bond": "C–H, by 4%", "binding_energy_eV": {"r²SCAN+rVV10": -2.61, "rev-vdW-DF2": -2.26, "optB88-vdW": -2.19, "spread": "0.42 eV (16%)"}, "vibrations": "calculated", "desorption": {"log10_prefactor_per_second_at_250_C": 19.9, "log10_rate_constant_per_second": {"r²SCAN+rVV10": [-11.4, -5.4, -1.4], "rev-vdW-DF2": [-7.3, -2.1, 1.4], "optB88-vdW": [-6.5, -1.4, 2.0], "spread": [4.9, 4.0, 3.4]}}}, "fastest_reaction_by_r²SCAN+rVV10_at_250_C": {"equation": "AlEt₃ → C₆H₁₄Al* + H*, by C–H scission", "doubts": ["Some of these results are doubtful; see the notes after them."], "sort": "scission of one of its C–H bonds", "lengths_at_its_top_Å": {"C–H, parting": 1.66}, "bader_charge_of_the_gas's_atoms_at_its_end_e": -1.01, "barrier_eV": {"r²SCAN+rVV10": 0.43, "rev-vdW-DF2": 0.41, "optB88-vdW": 0.46, "spread": "0.05 eV (12%)"}, "top_eV": {"r²SCAN+rVV10": -2.17, "rev-vdW-DF2": -1.85, "optB88-vdW": -1.73, "spread": "0.44 eV (20%)"}, "reaction_energy_eV": {"r²SCAN+rVV10": -3.57, "rev-vdW-DF2": -3.16, "optB88-vdW": -2.99, "spread": "0.58 eV (16%)"}, "vibrations": "calculated and estimated", "log10_prefactor_per_second_at_250_C": 13.0, "notes_on_the_results": {"doubts": ["Another proposed path, which might be lower, came to nothing in DFT.", "Its reaction energy is that of a lower form of the product, to which no way was calculated."]}}, "log10_rate_of_the_fastest_reaction_per_site_per_second": {"r²SCAN+rVV10": [4.4, 4.3, 4.3], "rev-vdW-DF2": [4.4, 4.3, 4.3], "optB88-vdW": [4.4, 4.3, 4.3], "spread": [0.0, 0.0, 0.0]}, "other_reactions": [{"equation": "AlEt₃ → AlEt₂* + Et*", "r²SCAN+rVV10": {"reaction_energy_eV": -3.09}}]}, "SiO₂": {"cell": "1.45 nm², 101 atoms before the gas, 1×1 k-points and 540 eV", "whole_molecule": {"held_by": "1 bond between its Al and the face's O", "shortest_distances_Å": {"its Al to the face's O": 1.97}, "bader_charge_of_the_bound_molecule_e": 0.06, "binding_energy_eV": {"r²SCAN+rVV10": -1.25, "rev-vdW-DF2": -1.03, "optB88-vdW": -1.23, "HSE06-D3(BJ)": -1.24, "ωB97M-V": -1.19, "spread": "0.22 eV (18%)"}, "vibrations": "calculated", "desorption": {"log10_prefactor_per_second_at_250_C": 19.8, "log10_rate_constant_per_second": {"r²SCAN+rVV10": [6.0, 8.6, 10.4], "rev-vdW-DF2": [8.5, 10.7, 12.1], "optB88-vdW": [6.2, 8.8, 10.6], "HSE06-D3(BJ)": [6.1, 8.7, 10.5], "ωB97M-V": [6.7, 9.2, 10.9], "spread": [2.5, 2.1, 1.7]}}}, "fastest_reaction_by_r²SCAN+rVV10_at_250_C": {"equation": "O–H* + AlEt₃ → O–AlEt₂* + C₂H₆", "sort": "exchange of its Et with the face's O–H", "lengths_at_its_top_Å": {"O–H, parting": 1.13, "Al–C, parting": 2.09, "H–C, forming": 1.54, "Al–O, forming": 2.93}, "barrier_eV": {"r²SCAN+rVV10": 0.23, "rev-vdW-DF2": 0.15, "optB88-vdW": 0.12, "HSE06-D3(BJ)": 0.23, "ωB97M-V": 0.31, "spread": "0.19 eV (83%)"}, "top_eV": {"r²SCAN+rVV10": -1.02, "rev-vdW-DF2": -0.88, "optB88-vdW": -1.11, "HSE06-D3(BJ)": -1.01, "ωB97M-V": -0.88, "spread": "0.23 eV (23%)"}, "reaction_energy_with_the_by_product_in_the_gas_eV": {"r²SCAN+rVV10": -2.68, "rev-vdW-DF2": -2.56, "optB88-vdW": -2.77, "HSE06-D3(BJ)": -2.71, "ωB97M-V": -2.66, "spread": "0.21 eV (8%)"}, "the_same_with_the_product_settled_to_a_lower_form_which_the_rates_do_not_use_eV": {"r²SCAN+rVV10": -2.95, "rev-vdW-DF2": -2.71, "optB88-vdW": -2.92, "HSE06-D3(BJ)": -2.88, "ωB97M-V": -2.91, "spread": "0.24 eV (8%)"}, "desorption_barrier_of_the_by_product_eV": {"r²SCAN+rVV10": 0.27, "rev-vdW-DF2": 0.23, "optB88-vdW": 0.3, "HSE06-D3(BJ)": 0.27, "ωB97M-V": 0.26, "spread": "0.07 eV (26%)"}, "vibrations": "calculated", "log10_prefactor_per_second_at_250_C": 13.3}, "log10_rate_of_the_fastest_reaction_per_site_per_second": {"r²SCAN+rVV10": [4.4, 4.3, 4.3], "rev-vdW-DF2": [4.4, 4.3, 4.2], "optB88-vdW": [4.4, 4.3, 4.3], "HSE06-D3(BJ)": [4.4, 4.3, 4.3], "ωB97M-V": [4.4, 4.3, 4.2], "spread": [0.0, 0.0, 0.1]}}}, "inhibitor_on_the_clean_surfaces": {"Mo(110)": {"cell": "1.12 nm², 64 atoms before the gas, 3×3 k-points and 510 eV", "whole_molecule": {"held_by": "10 bonds between its C and the face's Mo and 1 bond between its N and the face's Mo", "shortest_distances_Å": {"its C to the face's Mo": 2.2, "its N to the face's Mo": 2.3}, "its_most_stretched_bond": "C–C, by 5%", "bader_charge_of_the_bound_molecule_e": -0.97, "binding_energy_eV": {"r²SCAN+rVV10": -3.47, "rev-vdW-DF2": -3.16, "optB88-vdW": -2.94, "spread": "0.53 eV (15%)"}, "vibrations": "calculated", "desorption": {"log10_prefactor_per_second_at_250_C": 19.2, "log10_rate_constant_per_second": {"r²SCAN+rVV10": [-22.3, -14.3, -9.0], "rev-vdW-DF2": [-18.6, -11.3, -6.4], "optB88-vdW": [-16.0, -9.2, -4.7], "spread": [6.3, 5.1, 4.3]}}}, "fastest_reaction_by_r²SCAN+rVV10_at_250_C": {"equation": "aniline → NHPh* + H*, by N–H scission", "doubts": ["Some of these results are doubtful; see the notes after them."], "sort": "scission of its N–H bond", "lengths_at_its_top_Å": {"N–H, parting": 1.4}, "bader_charge_of_the_gas's_atoms_at_its_end_e": -1.69, "barrier_eV": {"r²SCAN+rVV10": 0.92, "rev-vdW-DF2": 0.9, "optB88-vdW": 0.92, "spread": "0.02 eV (2%)"}, "reaction_energy_eV": {"r²SCAN+rVV10": -3.72, "rev-vdW-DF2": -3.34, "optB88-vdW": -3.16, "spread": "0.56 eV (15%)"}, "vibrations": "calculated", "log10_prefactor_per_second_at_250_C": 13.4, "notes_on_the_results": {"doubts": ["By r²SCAN+rVV10 at 250 °C its H could return within a second, so its rate holds only if that H is carried off.", "Its reaction energy is that of a lower form of the product, to which no way was calculated."]}}, "log10_rate_of_the_fastest_reaction_per_site_per_second": {"r²SCAN+rVV10": [4.4, 5.3, 5.3], "rev-vdW-DF2": [4.6, 5.3, 5.3], "optB88-vdW": [4.4, 5.3, 5.3], "spread": [0.2, 0.0, 0.0]}, "other_reactions": [{"equation": "aniline → C₆H₆N* + H*, by C–H scission", "r²SCAN+rVV10": {"reaction_energy_eV": -3.48}}]}, "SiO₂": {"cell": "1.45 nm², 101 atoms before the gas, 1×1 k-points and 540 eV", "whole_molecule": {"held_by": "1 hydrogen bond between its N and the face's H", "shortest_distances_Å": {"its N to the face's H": 1.73}, "bader_charge_of_the_bound_molecule_e": 0.11, "binding_energy_eV": {"r²SCAN+rVV10": -1.13, "rev-vdW-DF2": -1.03, "optB88-vdW": -1.3, "HSE06-D3(BJ)": -1.16, "ωB97M-V": -1.17, "spread": "0.27 eV (24%)"}, "vibrations": "calculated", "desorption": {"log10_prefactor_per_second_at_250_C": 17.4, "log10_rate_constant_per_second": {"r²SCAN+rVV10": [5.1, 7.5, 9.0], "rev-vdW-DF2": [6.3, 8.5, 9.9], "optB88-vdW": [3.1, 5.8, 7.7], "HSE06-D3(BJ)": [4.7, 7.2, 8.8], "ωB97M-V": [4.7, 7.1, 8.7], "spread": [3.2, 2.7, 2.2]}}}, "fastest_reaction_by_r²SCAN+rVV10_at_250_C": {"equation": "OH* + aniline → NHPh* + H₂O", "doubts": ["Some of these results are doubtful; see the notes after them."], "sort": "condensation of its N–H with the face's O–H group", "lengths_at_its_top_Å": {"N–H, parting": 1.34, "O–H, parting": 1.34, "Si–N, forming": 1.85, "H–O, forming": 1.18}, "barrier_eV": {"r²SCAN+rVV10": 1.66, "rev-vdW-DF2": 1.54, "optB88-vdW": 1.68, "HSE06-D3(BJ)": 1.67, "ωB97M-V": 1.8, "spread": "0.26 eV (16%)"}, "desorption_barrier_of_the_by_product_eV": {"r²SCAN+rVV10": 0.5, "rev-vdW-DF2": 0.38, "optB88-vdW": 0.46, "HSE06-D3(BJ)": 0.39, "ωB97M-V": 0.47, "spread": "0.12 eV (24%)"}, "vibrations": "calculated", "log10_prefactor_per_second_at_250_C": 11.8, "notes_on_the_results": {"doubts": ["An approximate top stands in for its transition state, so its rate is rough.", "Its top is a saddle that a separate search of ours found, and wasn't converged again here."]}}, "log10_rate_of_the_fastest_reaction_per_site_per_second": {"r²SCAN+rVV10": [-6.4, -4.9, -4.1], "rev-vdW-DF2": [-5.8, -4.7, -4.0], "optB88-vdW": [-6.5, -3.6, -3.0], "HSE06-D3(BJ)": [-6.5, -4.7, -4.0], "ωB97M-V": [-8.1, -5.9, -5.0], "spread": [2.3, 2.3, 2.0]}, "other_reactions": [{"equation": "aniline → NHPh* + H*, by N–H scission, opening one of the face's Si–O bonds", "r²SCAN+rVV10": {"reaction_energy_eV": -0.46}, "notes_on_the_results": {"doubts": ["At 250 °C its product mostly falls back."]}}]}}, "inhibitor_layers": {"Mo(110)": {"form": "a layer of C₆H₆N from aniline, held by N–Mo and C–Mo bonds (aniline → C₆H₆N* + ½ H₂)", "molecules_in_the_cell": 4, "molecules_per_nm2": 2.6, "height_Å": 2.8, "bonds_to_the_face": {"N–Mo": {"for_each_molecule": 2.2, "mean_Å": 2.29}, "C–Mo": {"for_each_molecule": 9.5, "mean_Å": 2.43}}, "share_of_the_face_hidden_from_above": 0.93, "widest_opening_from_above_Å": 1.1, "widest_opening_with_one_missing_Å": 4.7, "energy_of_adding_the_first_eV": {"r²SCAN+rVV10": -3.3, "rev-vdW-DF2": -3.06, "optB88-vdW": -2.84, "spread": "0.46 eV (14%)"}, "loss_by_H₂O": {"equation": "C₆H₆N* + H₂O → aniline + OH*", "doubts": ["Some of these results are doubtful; see the notes after them."], "top_eV": {"r²SCAN+rVV10": 0.91, "rev-vdW-DF2": 1.06, "optB88-vdW": 1.07, "spread": "0.16 eV (18%)"}, "note": "In r²SCAN+rVV10 its top is crossed far faster than this, and the rate is set by the escape of what leaves.", "reaction_energy_with_the_by_product_adsorbed_eV": {"r²SCAN+rVV10": 0.42, "rev-vdW-DF2": 0.57, "optB88-vdW": 0.59, "spread": "0.17 eV (40%)"}, "reaction_energy_with_the_by_product_in_the_gas_eV": {"r²SCAN+rVV10": 2.07, "rev-vdW-DF2": 1.86, "optB88-vdW": 1.59, "spread": "0.48 eV (23%)"}, "the_same_with_the_product_settled_to_a_lower_form_which_the_rates_do_not_use_eV": {"r²SCAN+rVV10": 1.45, "rev-vdW-DF2": 1.27, "optB88-vdW": 1.01, "spread": "0.44 eV (30%)"}, "vibrations": "calculated", "notes_on_the_results": {"doubts": ["The layer is crowded, in that its weakest molecule gains 0.5 eV less than a lone one in r²SCAN+rVV10. Any one molecule's loss can relieve that, so a fast loss may only thin the layer."]}}}, "SiO₂": {"form": "a layer of C₆H₆N from aniline, held by N–Si bonds, in place of some of the face's OH (aniline + OH* → C₆H₆N* + H₂O)", "molecules_in_the_cell": 5, "molecules_per_nm2": 3.4, "height_Å": 3.9, "bonds_to_the_face": {"N–Si": {"mean_Å": 1.7}}, "hydrogen_bonds": {"the face's O–H to its N": {"for_each_molecule": 0.2, "mean_Å": 1.78}, "its N–H to the face's O": {"for_each_molecule": 0.2, "mean_Å": 2.17}}, "share_of_the_face_hidden_from_above": 0.81, "widest_opening_from_above_Å": 3.2, "widest_opening_with_one_missing_Å": 4.3, "energy_of_adding_the_first_eV": {"r²SCAN+rVV10": 0.11, "rev-vdW-DF2": 0.12, "optB88-vdW": -0.07, "HSE06-D3(BJ)": -0.05, "ωB97M-V": 0.0, "spread": "0.19 eV (173%)"}, "notes_on_the_results": {"doubts": ["By r²SCAN+rVV10 this form wouldn't be taken up in 100 s at 100 Pa and then stay for a second, between 100 and 300 °C, so the layer may not form.", "At 200 °C, with the inhibitor at 100 Pa and what it gives off at 0.1 Pa, this layer's free energy is about 0.4 eV a cell above that of a layer of 1 molecule, by r²SCAN+rVV10 and a lone molecule's thermal terms. So it would fill only with more of the inhibitor, or less of that gas."]}}}, "precursor_on_a_full_layer": {"Mo(110)": {"cell": "1.54 nm², with 140 atoms in the slab and its layer, 2×2 k-points and a cutoff of 510 eV", "whole_molecule": {"held_by": "bonding of its Al to an inhibitor's N", "shortest_distances_Å": {"its Al to an inhibitor's N": 2.09}, "height_of_its_Al_above_the_undisturbed_layer's_highest_heavy_atom_Å": 2.1, "bader_charge_of_the_bound_molecule_e": 0.01, "binding_energy_eV": {"r²SCAN+rVV10": -1.13, "rev-vdW-DF2": -0.9, "optB88-vdW": -1.14, "spread": "0.24 eV (21%)"}, "vibrations": "estimated", "desorption": {"log10_prefactor_per_second_at_250_C": 19.9, "log10_rate_constant_per_second": {"r²SCAN+rVV10": [7.1, 9.6, 11.2], "rev-vdW-DF2": [9.8, 11.7, 13.0], "optB88-vdW": [6.9, 9.4, 11.1], "spread": [2.9, 2.3, 1.9]}}}, "fastest_reaction_by_r²SCAN+rVV10_at_250_C": {"equation": "[C₆H₅N]H* + AlEt₃ → [C₆H₅N]AlEt₂* + C₂H₆, where the inhibitor's group is in square brackets", "sort": "an attack at the inhibitor's own N–H", "lengths_at_its_top_Å": {"N–H, parting": 1.35, "Al–C, parting": 2.16, "H–C, forming": 1.51, "Al–N, forming": 1.97}, "barrier_eV": {"r²SCAN+rVV10": 1.16, "rev-vdW-DF2": 1.12, "optB88-vdW": 1.2, "spread": "0.08 eV (7%)"}, "top_eV": {"r²SCAN+rVV10": 0.03, "rev-vdW-DF2": 0.21, "optB88-vdW": 0.05, "spread": "0.18 eV"}, "reaction_energy_with_the_by_product_in_the_gas_eV": {"r²SCAN+rVV10": -1.2, "rev-vdW-DF2": -1.07, "optB88-vdW": -1.19, "spread": "0.13 eV (11%)"}, "desorption_barrier_of_the_by_product_eV": {"r²SCAN+rVV10": 0.27, "rev-vdW-DF2": 0.25, "optB88-vdW": 0.33, "spread": "0.08 eV (30%)"}, "vibrations": "estimated", "log10_prefactor_per_second_at_250_C": 12.3}, "log10_rate_of_the_fastest_reaction_per_site_per_second": {"r²SCAN+rVV10": [-2.7, -2.9, -2.9], "rev-vdW-DF2": [-4.9, -4.6, -4.4], "optB88-vdW": [-3.0, -3.1, -3.1], "spread": [2.2, 1.7, 1.5]}, "other_reactions": [{"equation": "AlEt₃ → C₆H₁₄Al* + H*, by C–H scission", "doubts": ["Some of these results are doubtful; see the notes after them."], "r²SCAN+rVV10": {"top_eV": 1.08, "reaction_energy_eV": 0.26}, "notes_on_the_results": {"doubts": ["Other bonds changed too, or an inhibitor was pushed up, and the energies include that."]}}]}, "SiO₂": "It wasn't calculated, since this layer isn't shown to stay at any of these temperatures, by any of the methods."}, "precursor_on_a_layer_with_one_molecule_missing": {"Mo(110)": {"cell": "1.54 nm², with 127 atoms in the slab and its layer, 2×2 k-points and a cutoff of 510 eV", "not_searched": ["No further reaction was searched, since in the learned potential the precursor reacts freely with the face itself."], "whole_molecule": {"held_by": "bonding of its Al to the face's Mo and bonding of its C to the face's Mo", "shortest_distances_Å": {"its Al to the face's Mo": 2.77}, "height_of_its_Al_above_the_undisturbed_layer's_highest_heavy_atom_Å": -0.1, "bader_charge_of_the_bound_molecule_e": -0.34, "binding_energy_eV": {"r²SCAN+rVV10": -2.23, "rev-vdW-DF2": -1.86, "optB88-vdW": -1.88, "spread": "0.37 eV (17%)"}, "vibrations": "estimated", "desorption": {"log10_prefactor_per_second_at_250_C": 21.0, "log10_rate_constant_per_second": {"r²SCAN+rVV10": [-4.9, 0.1, 3.4], "rev-vdW-DF2": [-0.4, 3.7, 6.5], "optB88-vdW": [-0.6, 3.5, 6.3], "spread": [4.5, 3.6, 3.1]}}}, "fastest_reaction_by_r²SCAN+rVV10_at_250_C": {"equation": "AlEt₃ → AlEt₂* + Et*", "doubts": ["Some of these results are doubtful; see the notes after them."], "sort": "scission of its Al–Et bond", "lengths_at_its_top_Å": {"Al–C, parting": 2.69}, "barrier_eV": {"r²SCAN+rVV10": 0.45, "rev-vdW-DF2": 0.4, "optB88-vdW": 0.4, "spread": "0.05 eV (11%)"}, "top_eV": {"r²SCAN+rVV10": -1.78, "rev-vdW-DF2": -1.46, "optB88-vdW": -1.48, "spread": "0.32 eV (18%)"}, "reaction_energy_eV": {"r²SCAN+rVV10": -2.17, "rev-vdW-DF2": -1.77, "optB88-vdW": -1.71, "spread": "0.46 eV (21%)"}, "vibrations": "estimated", "log10_prefactor_per_second_at_250_C": 13.1, "notes_on_the_results": {"doubts": ["By r²SCAN+rVV10 at 250 °C its product mostly falls back, so its rate rests on the assumed further step, and would be higher if that is quicker, as when its parts move apart on the metal or one of them desorbs.", "Its saddle wasn't followed down to the reactants and the products."]}}, "log10_rate_of_the_fastest_reaction_per_site_per_second": {"r²SCAN+rVV10": [-1.0, -0.9, -0.8], "rev-vdW-DF2": [-1.3, -1.2, -3.1], "optB88-vdW": [-2.3, -2.0, -3.6], "spread": [1.3, 1.1, 2.8]}}, "SiO₂": "It wasn't calculated, since this layer isn't shown to stay at any of these temperatures, by any of the methods."}, "comparison": {"about": "These are calculated steps on ideal slabs, and no forecast of whether or where a film grows, even where the methods agree. A rule that we built on such steps called 22 of 50 published cases of selective deposition rightly (44%), where always saying “no selectivity” gets 25. What follows comes from the same states as the rates above. The precursor's uptake is how often an empty site gains it for at least a second. Where the bound molecule stays that long, every collision is assumed to count, less any that a calculated saddle before that state turns back. Otherwise it's the collisions times the chance of its likeliest reaction that leaves its central atom there. It has a range where a product can fall back or carry that atom off, or where the whole molecule, if it ignored its neighbours, would fill most sites but leaves within a second, as the further step that uses that state up takes a second or no time. Where r²SCAN+rVV10 has a by-product leave within that second, its calculated exit is the further step, and gives no range. By our own criterion the inhibitor stays where a lone molecule takes the layer's form within 100 s at 100 Pa, and then can't return to the gas within a second. A form that loses an H to a metal, or an acidic one to a bare metallic nitride's N or a metal's adsorbed O (whose hop to the metal is assumed), stays instead unless it's over 0.2 eV uphill in free energy, with that H adsorbed or gone as H₂ at 0.1 Pa, and always where we lack the H's energy. The layer is then taken to be complete, unless heat removes one of its molecules, or takes one over the top of a scission on a metal (other than a β hydrogen's), within a second, which may only thin it, and the precursor then has no rate. Nor has it where a form that wouldn't last crosses such a top, or loses one of two fragments other than H, sooner than it returns to the gas. Otherwise, where no form stays the surface is taken to be clean, though a few molecules may still break there, and where only another form does, whose layer wasn't calculated, the precursor has no rate. A layer is full by our own cut-off on what a further molecule gains, and a missing molecule's site is as it was before the inhibitor came. Further bonds, cross-links and reactions of a molecule's leftover ligands are left out, and only a few sorts of loss were searched. A form that has given off a by-product is assumed not to return, though on a hydroxylated oxide it might, by taking a neighbouring OH's proton.", "the_inhibitor's_fate": {"Mo(110)": {"note": "These leave out its decomposition, which has no calculated rate.", "r²SCAN+rVV10": ["stays unless it decomposes", "stays unless it decomposes", "stays unless it decomposes"], "rev-vdW-DF2": ["stays unless it decomposes", "stays unless it decomposes", "stays unless it decomposes"], "optB88-vdW": ["stays unless it decomposes", "stays unless it decomposes", "stays unless it decomposes"]}, "SiO₂": {"r²SCAN+rVV10": ["reacts too slowly to stay", "reacts too slowly to stay", "reacts too slowly to stay"], "rev-vdW-DF2": ["reacts too slowly to stay", "reacts too slowly to stay", "reacts too slowly to stay"], "optB88-vdW": ["reacts too slowly to stay", "reacts too slowly to stay", "reacts too slowly to stay"], "HSE06-D3(BJ)": ["reacts too slowly to stay", "reacts too slowly to stay", "reacts too slowly to stay"], "ωB97M-V": ["reacts too slowly to stay", "reacts too slowly to stay", "reacts too slowly to stay"]}}, "log10_of_the_precursor's_uptake_on_Mo(110)_over_that_on_SiO₂": {"without the inhibitor": {"r²SCAN+rVV10": [0.0, 0.0, 0.0], "rev-vdW-DF2": [0.0, 0.0, 0.1], "optB88-vdW": [0.0, 0.0, 0.0], "spread": [0.0, 0.0, 0.1]}}, "at_250_C": {"the inhibitor": "By r²SCAN+rVV10, on Mo(110) the inhibitor stays unless it decomposes, and on SiO₂ it reacts too slowly to stay. On Mo(110) no rate is given for the layer's loss by heat. On SiO₂ the inhibitor would react in about 10^4.9 s, so a longer dose or a slightly lower barrier would leave some of it. On SiO₂ the inhibitor's own barrier is rough, as its top is no saddle.", "without the inhibitor": "By r²SCAN+rVV10, on Mo(110) the precursor binds by 2.6 eV and stays, and is assumed to be taken up at every collision, which is an upper limit, as any barrier on its way in is left out. On SiO₂ the precursor is taken up by reacting (O–H* + AlEt₃ → O–AlEt₂* + C₂H₆), at about 10^4 s⁻¹. Its calculated uptake is within tenfold on the two by all 3 methods. It's over 1 s⁻¹ on both by all 3 methods."}}, "run_times": {"about": "Measured hours of all the calculations that this pair draws on, most of which other records share. A card is a GPU.", "programs": ["dft", "dft", "PET-MAD-S 1.6.0", "simple-dftd3 1.7"], "r²SCAN+rVV10": {"core_hours": 1142.78}, "rev-vdW-DF2": {"core_hours": 130.12}, "optB88-vdW": {"core_hours": 120.89}, "HSE06-D3(BJ)": {"core_hours": 10.71, "card_hours": 0.09}, "ωB97M-V": {"core_hours": 42.3, "card_hours": 0.17}, "searches, and other runs": {"core_hours": 376.65, "card_hours": 0.21}}}